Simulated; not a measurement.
{"formula": "LiNbSe2", "space_group": "P6_3/mmc", "property": "relaxed structure and formation energy", "method": {"name": "r²SCAN", "program": "dft", "known_error": "On compounds other than oxides and halides in our tests, it missed measured formation enthalpies by 0.06 eV per atom and volumes by 1.6% on average. Its competing phases and elements may have used any of our builds. Put on one zero, their energies agreed within 0.13 meV per atom in nine of ten, but about one magnetic run in fifty ended in another state."}, "notes": ["A learned potential took the relaxation's first steps, and DFT finished it. No distortion of lower symmetry was looked for, except any that an order of spins or orbitals brings, so the crystal may be unstable against one.", "The hull is built from a list of measured and predicted phases of these elements, in the same method. Most of those were relaxed by a learned potential and then loosely by DFT, which in a few left the potential's cell as it was.", "In our tests the cohesive energies of 22 transition metals missed by 0.4 eV per atom on average, and a compound carries its elements' errors in proportion.", "The formation energy is relative to bcc Li, bcc Nb and trigonal Se.", "Our list of phases has no other structure of this formula, so none was compared.", "The relaxed crystal is itself among the listed phases, one from the Materials Project."], "structure": {"cell": {"a": 3.524, "c": 13.556}, "sites": [["Li", "2a", 0, 0, 0], ["Nb", "2b", 0, 0, 0.25], ["Se", "4f", "1/3", "2/3", 0.1277]], "relaxed_in": "r²SCAN", "before_relaxation": {"source": "a calculated one from the Materials Project", "space_group": "P6_3/mmc", "cell": {"a": 3.533, "c": 13.542}, "sites": [["Li", "2a", 0, 0, 0], ["Nb", "2b", 0, 0, 0.25], ["Se", "4f", "1/3", "2/3", 0.127]]}}, "values": {"formation_energy_eV_per_atom": -1.243, "energy_above_hull_meV_per_atom": 0, "cohesive_energy_eV_per_atom": 4.51, "band_gap_eV": 0.74, "gap_is_direct": false, "least_direct_gap_eV": 1.42, "density_g_per_cm3": 5.87, "volume_Å3_per_atom": 18.22, "magnetic_order": "none", "dimensions_of_bonding": 3, "is_polar": false, "nearest_neighbours_Å": {"Nb–Se": 2.62, "Li–Se": 2.67}, "neighbours": {"Li": "6 Se at 2.67 Å [LiSe₆ octahedron, angles 83 to 97°]", "Nb": "6 Se at 2.62 Å, 2 Li at 3.39 Å and 6 Nb at 3.52 Å [NbSe₆ trigonal prism]", "Se": "3 Nb at 2.62 Å and 3 Li at 2.67 Å"}, "shortest_distances_of_other_pairs_Å": {"Li–Li": 3.52}, "lowest_mixture_of_other_formulas": [{"formula": "Li5Nb7Se14", "space_group": "C2/c", "share_of_atoms": 0.812, "formation_energy_eV_per_atom": -1.212, "structure_is_by_analogy": true}, {"formula": "Li2Se", "space_group": "Fm-3m", "share_of_atoms": 0.141, "formation_energy_eV_per_atom": -1.429, "structure_is_from": "the Materials Project"}, {"formula": "Nb2Se", "space_group": "C2/m", "share_of_atoms": 0.047, "formation_energy_eV_per_atom": -0.621, "structure_is_from": "the Materials Project"}], "energy_above_that_mixture_meV_per_atom": -28}, "notes_on_the_results": {"notes": ["Through its 6 Se, Li shares faces with 2 Nb, edges with 6 Li, and corners with 12 Nb. Through its 6 Se, Nb shares faces with 2 Li, edges with 6 Nb, and corners with 12 Li.", "No moments survive from a start with parallel spins.", "The band gap is indirect, from Γ to a point near k = (0.18, 0.18, 0). The least direct gap lies at H. Here k is in the reciprocal axes of the conventional cell.", "At its size, the gap in r²SCAN is typically 20 to 40% too narrow, by our tests, and can be under half the real one."]}, "run_times": {"relaxation_and_ground_state": ["r²SCAN single point, 3 runs (8 atoms): from 8 s (432 k-points) to 10 s (98 k-points, spin-polarised) on 4 vCPUs (Intel Xeon 6975P-C), summing to 26 s.", "r²SCAN relaxation (8 atoms, 192 k-points, 6 steps): 18 s on 4 vCPUs (Intel Xeon Platinum 8488C).", "r²SCAN single point with band energies, 3 runs (8 atoms, 243 k-points): from 5 s (bands at 14 k-points) to 16 s (bands at 91 k-points) on 4 vCPUs, summing to 28 s.", "Together these used 4.8 vCPU-minutes."]}}